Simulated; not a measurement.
{"formula": "Zr3Ti2Co4", "space_group": "C2/m", "property": "relaxed structure and formation energy", "method": {"name": "r²SCAN", "program": "dft", "known_error": "On magnetic metals in our tests, it missed measured formation enthalpies by 0.08 eV per atom and volumes by 2% on average. Its competing phases and elements may have used any of our builds. Put on one zero, their energies agreed within 0.13 meV per atom in nine of ten, but about one magnetic run in fifty ended in another state."}, "notes": ["A learned potential took the relaxation's first steps, and DFT finished it. No distortion of lower symmetry was looked for, except any that an order of spins or orbitals brings, so the crystal may be unstable against one.", "The hull is built from a list of measured and predicted phases of these elements, in the same method. Most of those were relaxed by a learned potential and then loosely by DFT, which in a few left the potential's cell as it was.", "In our tests the cohesive energies of 22 transition metals missed by 0.4 eV per atom on average, and a compound carries its elements' errors in proportion.", "The states at the Fermi level are averaged over about 0.1 eV.", "A label such as Zr1 counts that element's sites, in the structure's order.", "The formation energy is relative to ω-Zr (lower in r²SCAN than its usual form), ω-Ti (lower in r²SCAN than its usual form) and ferromagnetic fcc Co (lower in r²SCAN than its usual form).", "Our list of phases has no other structure of this formula, so none was compared.", "r²SCAN puts the magnetic metals Cr, Fe and Co too low in energy beside many of their compounds, so one that has been made can seem unstable, most of all where that element is among its competing phases. In our tests, the formation energies of CoSb, Co₂P, Zr₂Co, HfCo₂, FeGe, FeSi and Cr₃Si lay about 0.1 to 0.2 eV per atom above measured ones, but those of Pt's alloys with Cr or Fe (CrPt₃, FePt, FePt₃ and Fe₃Pt) lay about as far below."], "caution": "Some of these results are doubtful; see the notes after them.", "structure": {"cell": {"a": 9.092, "b": 3.951, "c": 8.036, "beta": 97.31}, "sites": [["Zr", "2a", 0, 0, 0], ["Zr", "4i", 0.3705, 0, 0.6145], ["Ti", "4i", 0.3238, 0, 0.2086], ["Co", "4i", 0.0813, 0, 0.6308], ["Co", "4i", 0.2944, 0, 0.9096]], "relaxed_in": "r²SCAN", "before_relaxation": {"source": "a calculated one from the Alexandria database", "space_group": "C2/m", "cell": {"a": 9.189, "b": 3.962, "c": 8.061, "beta": 97.5}, "sites": [["Zr", "2a", 0, 0, 0], ["Zr", "4i", 0.3704, 0, 0.6145], ["Ti", "4i", 0.3236, 0, 0.2102], ["Co", "4i", 0.0801, 0, 0.632], ["Co", "4i", 0.2933, 0, 0.9101]]}}, "values": {"formation_energy_eV_per_atom": -0.16, "energy_above_hull_meV_per_atom": 163, "cohesive_energy_eV_per_atom": 5.2, "band_gap_eV": 0.0, "states_at_fermi_level_per_eV_per_atom": 0.7, "unenhanced_sommerfeld_coefficient_mJ_per_K2_per_mol_of_atoms": 1.65, "density_g_per_cm3": 7.02, "volume_Å3_per_atom": 15.91, "magnetic_order": "antiferromagnetic", "kind_of_order_is_decided_in_this_method": false, "net_moment_μB_per_formula_unit": 0.0, "dimensions_of_bonding": 3, "is_polar": false, "nearest_neighbours_Å": {"Ti–Co": 2.38, "Co–Co": 2.41, "Zr–Co": 2.55}, "neighbours": {"Zr1": "8 Co (4 at 2.75, 2 at 2.86 and 2 at 3.15 Å) and 6 Ti (4 at 3.16 and 2 at 3.20 Å)", "Zr2": "6 Co at 2.55 to 2.86 Å, 4 Ti (1 at 2.96, 2 at 3.11 and 1 at 3.23 Å) and 3 Zr (1 at 3.17 and 2 at 3.33 Å)", "Ti": "5 Co (1 at 2.38, 2 at 2.39 and 2 at 2.46 Å) and 7 Zr at 2.96 to 3.23 Å", "Co1": "2 Co at 2.41 and 2.77 Å, 2 Ti at 2.46 Å and 6 Zr at 2.65 to 3.15 Å", "Co2": "3 Ti (1 at 2.38 and 2 at 2.39 Å), 4 Zr (1 at 2.55, 2 at 2.75 and 1 at 2.86 Å) and 3 Co (2 at 2.64 and 1 at 2.77 Å)"}, "shortest_distances_of_other_pairs_Å": {"Ti–Ti": 3.95}, "lowest_mixture_of_other_formulas": [{"formula": "TiCo", "space_group": "Pm-3m", "share_of_atoms": 0.444, "formation_energy_eV_per_atom": -0.408, "structure_is_from": "the Materials Project"}, {"formula": "ZrCo", "space_group": "Pm-3m", "share_of_atoms": 0.444, "formation_energy_eV_per_atom": -0.318, "structure_is_from": "the Materials Project"}, {"formula": "Zr", "share_of_atoms": 0.111}], "energy_above_that_mixture_meV_per_atom": 163}, "notes_on_the_results": {"notes": ["The magnetic order is undecided, since the lowest states are too close to rank with confidence. DFT often gives a metal weak moments that the real one lacks, so this one's may not be real."]}, "run_times": {"relaxation_and_ground_state": ["The learned potential PET-OMat, first guess at the structure, which DFT may not use (9 atoms): 12 s on 4 vCPUs (AMD EPYC).", "r²SCAN single point, 4 runs (9 atoms): from 17 s (300 k-points, light settings) to 42 s (72 k-points, spin-polarised) on 4 vCPUs (Intel Xeon), summing to 1.8 min.", "r²SCAN single point, 29 runs: from 10 s (9 atoms, 648 k-points) to 3.9 min (18 atoms, 192 k-points, spin-polarised, light settings) on 16 vCPUs, summing to 23 min.", "r²SCAN relaxation, 3 runs: from 18 s (9 atoms, 288 k-points, 5 steps) to 6.5 min (18 atoms, 392 k-points, spin-polarised, 7 steps) on 16 vCPUs (Intel Xeon), summing to 7.1 min.", "r²SCAN single point with band energies (18 atoms, 392 k-points, bands at 214 k-points, spin-polarised): 1.8 min on 16 vCPUs (AMD EPYC).", "Together these used 8.7 vCPU-hours."]}}